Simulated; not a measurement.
{"formula": "TlInP2Se6", "space_group": "P-1", "property": "relaxed structure and ground state", "method": {"name": "optB88-vdW", "program": "VASP 6.6.1", "in_general": "The crystal is relaxed with density functional theory in VASP, a plane-wave PAW code, using optB88-vdW, a nonlocal van der Waals functional, with spin. DFT starts from a learned potential's guess (PET-MAD or PET-OMat) where that lies near the starting structure, and from the starting structure too where the guess goes far. A few collinear magnetic orders are tried wherever a moment survives, and the relaxation keeps the starting symmetry unless such an order lowers it. All this is at 0 K, for perfectly ordered crystals, without zero-point energy, spin–orbit coupling or a Hubbard U. VASP gives the energies, forces and stresses, and our own optimiser moves the atoms and the cell, with the stress corrected for the finite cutoff.", "caveats": ["Spin–orbit coupling, which is left out, may narrow this gap. In our tests on 202 insulators with thallium, pooled over methods from PBE and r²SCAN to hybrids and G₀W₀, it took 0.15 eV off the gap in the median, and up to 1.0."]}, "values": {"volume_Å3_per_atom": 27.24, "density_g_per_cm3": 5.21, "formation_energy_eV_per_atom": -0.262, "band_gap_eV": 1.21, "least_direct_gap_eV": 1.4, "magnetic_order": "none"}, "structure": {"cell": {"a": 6.548, "b": 7.621, "c": 12.287, "alpha": 100.08, "beta": 93.82, "gamma": 114.03}, "sites": [["Tl", "2i", 0.1862, 0.3312, 0.0402], ["In", "2i", 0.292, 0.0643, 0.593], ["P", "2i", 0.0639, 0.653, 0.2967], ["P", "2i", 0.1994, 0.9495, 0.2452], ["Se", "2i", 0.0625, 0.2899, 0.5374], ["Se", "2i", 0.0975, 0.981, 0.7805], ["Se", "2i", 0.21, 0.5635, 0.8309], ["Se", "2i", 0.3312, 0.9143, 0.0888], ["Se", "2i", 0.3544, 0.5741, 0.3173], ["Se", "2i", 0.4689, 0.1645, 0.3906]], "relaxed_in": "optB88-vdW", "starting_structure": "a measured one from the Crystallography Open Database", "before_relaxation": {"space_group": "P-1", "cell": {"a": 6.431, "b": 7.5, "c": 12.124, "alpha": 100.55, "beta": 93.74, "gamma": 113.45}, "sites": [["Tl", "2i", 0.1888, 0.3281, 0.0387], ["In", "2i", 0.2938, 0.0696, 0.5937], ["P", "2i", 0.066, 0.6531, 0.2967], ["P", "2i", 0.1999, 0.946, 0.2467], ["Se", "2i", 0.0563, 0.285, 0.5373], ["Se", "2i", 0.0946, 0.9807, 0.7765], ["Se", "2i", 0.2043, 0.5604, 0.8306], ["Se", "2i", 0.329, 0.9095, 0.0897], ["Se", "2i", 0.3573, 0.5744, 0.3171], ["Se", "2i", 0.4689, 0.1586, 0.39]]}}, "measured": ["Measured at 175 K: a = 6.431 Å, b = 7.500 Å, c = 12.124 Å, α = 100.55°, β = 93.74° and γ = 113.45° (McGuire et al., Chemistry of Materials, 2005; COD 4000513). The relaxed volume is 4.5% larger. In the measured cell, the relaxed fractional coordinates put every atom within 0.05 Å of its measured place."], "notes_on_the_results": {"notes": ["Relaxed TlInP₂Se₆: space group P-1, 20 atoms in the primitive cell, 27.24 Å³ per atom, 5.21 g/cm³", "Neighbours: Tl has 8 Se at 3.25 to 3.86 Å [1 more Se at 4.07 Å]. In has 6 Se at 2.75 to 2.91 Å [InSe₆ octahedron, angles 79 to 101°]. P1 and P2 have 3 Se at 2.17 to 2.29 Å and 1 P at 2.29 Å. Se1 and Se6 have 1 P at 2.28 to 2.29 Å and 2 In at 2.80 to 2.91 Å. Se2 has 1 P at 2.23 Å, 1 In at 2.75 Å (P–Se–In 101°) and 2 Tl at 3.57 and 3.63 Å. Se3 has 1 P at 2.17 Å and 3 Tl (1 at 3.35, 1 at 3.42 and 1 at 3.86 Å). Se4 has 1 P at 2.18 Å and 2 Tl at 3.25 and 3.79 Å. Se5 has 1 P at 2.23 Å, 1 In at 2.75 Å (P–Se–In 102°) and 1 Tl at 3.45 Å. The shortest Tl–P distance is 3.88 Å and In–In 3.97 Å.", "DFT ends in this structure both from the starting structure and from a learned potential's guess.", "Formation energy: −0.262 eV per atom, from hcp Tl (space group P6_3/mmc), tetragonal In (space group I4/mmm), black P (space group Cmce; measured enthalpies usually start from red P or else from white P, which lies higher) and trigonal Se (space group P3_121).", "Magnetism: no moments survive from a start with parallel spins.", "Band gap (optB88-vdW): 1.21 eV, indirect, from the zone-boundary point k = (0.5, −0.5, 0.5) to a point near k = (0.02, −0.06, 0.41). The least direct gap is 1.40 eV, at a point near k = (−0.46, 0.34, 0.41). Spin–orbit coupling, which is left out, may narrow this gap. In our tests on 202 insulators with thallium, pooled over methods from PBE and r²SCAN to hybrids and G₀W₀, it took 0.15 eV off the gap in the median, and up to 1.0. Here k is in the reciprocal axes of the conventional cell."]}, "run_times": {"this_calculation": ["VASP, optB88-vdW single point, 2 runs (20 atoms, 12 k-points, spin-polarised, light settings): 95 s to 1.9 min each on 32 vCPUs.", "The learned potential PET-OMat, finite-difference Hessian to precondition DFT's relaxation, 3 runs (20 atoms): 12 to 15 s each on 4 vCPUs (AMD EPYC), summing to 40 s.", "VASP, optB88-vdW relaxation, 3 runs (20 atoms): from 3.5 min (6 k-points, 5 steps) to 7.5 min (12 k-points, 7 steps) on 32 vCPUs, summing to 17 min.", "VASP, optB88-vdW single point with band energies (20 atoms, 18 k-points, bands at 230 k-points): 12 min on 32 vCPUs (Intel Xeon).", "Together these used 18 vCPU-hours."]}}